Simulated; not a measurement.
{"formula": "NaBePO4", "space_group": "I-4", "property": "refractive index and optical absorption", "method": {"name": "r²SCAN by independent particles, moved to HSE06's gap, without excitons, local fields, phonons or spin–orbit coupling", "program": "dft", "known_error": "In our tests on 54 crystals with direct gaps over 1.2 eV, it missed the refractive index measured below the gap by 3% on average, while Abbe numbers were about a quarter too high, and absorption near the edge was often only half the measured."}, "notes": ["The onsets share the error of HSE06's gap. In our tests on 19 crystals other than halides to which it gave over 6 eV, HSE06 missed the measured gap, mostly an edge of absorption, by 0.65 eV on average, and was usually too narrow.", "The remaining notes are on the crystal's structure and ground state.", "The gap in r²SCAN is typically 20 to 30% too narrow, by our tests."], "caution": "The crystal's structure or ground state is in some doubt; see the notes after the results.", "structure": {"cell": {"a": 4.774, "c": 7.016}, "sites": [["Na", "2a", 0, 0, 0], ["Be", "2b", 0, 0, 0.5], ["P", "2c", 0, 0.5, 0.25], ["O", "8g", 0.1181, 0.2605, 0.3721]], "relaxed_in": "r²SCAN", "starting_structure": "a calculated one from the Alexandria database"}, "values": {"refractive_index_at_long_wavelengths": 1.53, "electronic_permittivity": 2.33, "refractive_index_at_589_nm": 1.53, "refractive_index_at_589_nm_by_polarisation": {"across c": 1.54, "along c": 1.53}, "birefringence_at_long_wavelengths": 0.006, "birefringence_at_589_nm": 0.006, "abbe_number": 90, "onset_of_direct_absorption_at_1_per_μm_eV": 8.84, "onset_above_band_gap_eV": 1.05, "onset_of_direct_absorption_at_10_per_μm_eV": 9.33, "direct_absorption_at_589_nm_per_μm": 0, "efficiency_of_an_ideal_solar_cell_0.5_μm_thick_by_direct_absorption_percent": 0.0}, "measured": ["Measured on NaBePO4 (beryllonite, P21/c): refractive index 1.558 (at 589 nm, monoclinic mineral).", "Measured on NaBePO4 (beryllonite, P21/c): refractive index 1.558 (at 589 nm, single listed index).", "Measured on NaBePO4 (beryllonite, P21/c): refractive index 1.55 (at 589 nm, mean over polarisations).", "Measured on NaBePO4 (beryllonite, P21/c): refractive index 1.55 (at 589 nm, birefringent).", "Measured on NaBePO4 (beryllonite, P21/c): refractive index 1.56 (at 589 nm).", "Measured on NaBePO4 (beryllonite, P21/c): size of the birefringence 0.009 (single crystal, at 589 nm)."], "ground_state": {"method": "r²SCAN", "program": "dft", "energy_above_hull_meV_per_atom": 43, "magnetic_order": "none"}, "notes_on_the_results": {"notes": ["Every transition is moved up by 1.18 eV, which makes the least direct gap 7.84 eV, as in HSE06. The band gap in HSE06 is 7.79 eV, and without phonons nothing is absorbed between the two.", "The transition across r²SCAN's least direct gap, at Γ, is weak: its Kane energy 2|p|²/m is 0.08 eV, as a mean over polarisations (0.12 across c and 0.00 along c). That is summed over the 2 transitions within about 0.03 eV of the lowest. The first transition at that point whose mean Kane energy is 1 eV or more lies 1.08 eV higher.", "Direct absorption that is under 1 per μm, but can still matter in a thick piece, begins at the least direct gap of 7.84 eV.", "The polarisations' onsets lie close together: their spread, from where one reaches 1 per μm to where all do, is 0.05 eV.", "Up to 15 eV, the mean ε₂, smoothed by 0.1 eV, has peaks of 3.7 at 11.9 eV and 2.5 at 13.5 eV.", "The remaining notes are on the crystal's structure and ground state.", "The crystal lies 43 meV per atom above another structure of this formula, in space group P2_1/c."]}, "run_times": {"this_property": ["HSE06 single point with band energies (7 atoms, 4×4×4 k-mesh, bands at 1 k-point): 6 s on 16 vCPUs (Intel Xeon).", "r²SCAN single point with independent-particle optics (7 atoms, 6×6×6 k-mesh, 42 bands, k·p interpolation between the k-points): 26 s on 4 vCPUs (Intel Xeon).", "r²SCAN single point with independent-particle optics (7 atoms, 6×6×6 k-mesh, 1 k-point for the optics, 15 empty bands): 11 s on 4 vCPUs (Intel Xeon).", "Together these used 4.1 vCPU-minutes."]}}